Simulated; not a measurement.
{"formula": "Ba3LaRuIrO9", "space_group": "P6_3mc", "property": "refractive index and optical absorption", "method": {"name": "r²SCAN by independent particles, moved to HSE06's gap, without excitons, local fields, phonons or spin–orbit coupling", "program": "dft", "known_error": "We have no test on magnets, and in our tests on 54 other crystals with direct gaps over 1.2 eV, it missed the refractive index measured below the gap by 3% on average."}, "notes": ["Spin–orbit coupling, which is left out, may change the gap and this spectrum.", "The onsets share the error of HSE06's gap. In our one test on a magnet of a 4d or 5d metal HSE06's gap was about 2 eV wider than the measured one, and in 44 magnetic insulators of 3d metals it missed by 0.7 eV on average.", "The remaining notes are on the crystal's structure and ground state.", "The magnetic orders were compared without spin–orbit coupling, which is strong on Ru, and can change which is lowest.", "r²SCAN can choose the wrong magnetic order, or give one to a crystal that really has none."], "caution": "Some of these results are doubtful; see the notes after them.", "values": {"refractive_index_at_long_wavelengths": 2.57, "electronic_permittivity": 6.58, "refractive_index_at_589_nm": 1.66, "refractive_index_at_589_nm_by_polarisation": {"across c": 1.61, "along c": 1.77}, "birefringence_at_long_wavelengths": 0.479, "birefringence_at_589_nm": 0.261, "abbe_number": null, "onset_of_direct_absorption_at_1_per_μm_eV": 1.46, "onset_above_band_gap_eV": 0.1, "onset_of_direct_absorption_at_10_per_μm_eV": 1.6, "direct_absorption_at_589_nm_per_μm": 4.9, "efficiency_of_an_ideal_solar_cell_0.5_μm_thick_by_direct_absorption_percent": 28.8}, "structure": {"cell": {"a": 5.953, "c": 15.048}, "sites": [["Ba", "2a", 0, 0, 0], ["Ba", "2b", "1/3", "2/3", 0.1397], ["Ba", "2b", "1/3", "2/3", 0.8528], ["La", "2a", 0, 0, 0.2476], ["Ru", "2b", "1/3", "2/3", 0.4169], ["Ir", "2b", "1/3", "2/3", 0.5815], ["O", "6c", 0.1795, 0.8205, 0.3466], ["O", "6c", 0.1788, 0.8212, 0.6566], ["O", "6c", 0.4915, 0.5085, 0.4974]], "relaxed_in": "r²SCAN", "starting_structure": "a calculated one from the Materials Project"}, "ground_state": {"method": "r²SCAN", "program": "dft", "energy_above_hull_meV_per_atom": 3, "magnetic_order": "antiferromagnetic"}, "notes_on_the_results": {"notes": ["Every transition is moved up by 1.12 eV, which makes the least direct gap 1.40 eV, as in HSE06. The band gap in HSE06 is 1.36 eV, and without phonons nothing is absorbed between the two.", "The transition across r²SCAN's least direct gap is forbidden or nearly so: its Kane energy 2|p|²/m is under 0.01 eV. No transition at that point up to 3.0 eV higher has a mean Kane energy of 1 eV.", "The polarisations' onsets lie close together: their spread, from where one reaches 1 per μm to where all do, is 0.06 eV.", "Up to 8 eV, the mean ε₂, smoothed, has peaks of 7.2 at 1.7 eV, 6.0 at 3.1 eV, 1.9 at 4.1 eV and 7.0 at 6.8 eV.", "Light of 589 nm lies above the direct gap, so the index there is the real part of a complex one, which we haven't tested and which can change fast with the wavelength. The mean index rises by 0.2433 from 656 to 486 nm, for an Abbe number of 2.9, which doesn't count, since the crystal absorbs at or near those wavelengths.", "Sunlight (AM1.5G) offers 34.5 mA/cm² above the band gap of 1.36 eV, of which a film 500 nm thick on a mirror, with no reflection at its front, absorbs 29.6. With only the radiative loss of a perfect absorber with that gap, a film's efficiency would be 28.8%. That is as uncertain as the absorption near the edge.", "The shift exceeds the gap that it corrects, so the strength of the absorption near the edge is uncertain. Where that absorption is strong, the index is uncertain too, even at long wavelengths. In a magnet one shift for all transitions is crude, and those within an ion's own shell, which colour many such crystals, are missing. If p, d or f levels of Ir form a band edge, spin–orbit coupling mixes them, which can brighten a weak or forbidden transition, though not one that parity forbids. r²SCAN misplaces the f levels of La, so the transitions from or to them are unreliable.", "The order of its spins splits polarisations that the given structure makes alike, so the spread of the onsets is unsure, and the birefringence may owe something to that order.", "HSE06 can hold up moments and open a false gap in a compound of a 4d or 5d metal that is really a metal, as many ruthenates and molybdates are.", "The remaining notes are on the crystal's structure and ground state.", "The ground state's band edges weren't searched for again with spin–orbit coupling, so its gap with that may be too wide.", "Without a U, the gap in r²SCAN of a compound with moments on an open d shell can be several times too narrow."]}, "run_times": {"this_property": ["HSE06 single point with band energies (60 atoms, 6 k-points, bands at 7 k-points, spin-polarised): 3.2 min on 32 vCPUs (AMD EPYC).", "r²SCAN single point with independent-particle optics (60 atoms, 72 k-points, 338 empty bands, spin-polarised): 3.4 h on 32 vCPUs (AMD EPYC).", "r²SCAN single point with independent-particle optics (60 atoms, 72 k-points, 1 k-point for the optics, 217 empty bands, spin-polarised): 13 min on 16 vCPUs (AMD EPYC).", "Together these used 114 vCPU-hours."]}}